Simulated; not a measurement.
{"formula": "Tl2BeSnTe4", "space_group": "I-42m", "property": "Bader charges", "method": {"name": "r²SCAN+rVV10, with Bader's analysis of the density", "program": "our DFT code", "known_error": "In our tests on over 100 crystals, our DFT code's and VASP's mean charges of an element differed by 0.01 e in the median, and by about 0.3 e at most, in perchlorates, where our DFT code's match a calculation with all the electrons."}, "notes": ["A Bader charge is not an oxidation state: in a salt it's usually smaller, and in an alloy it also counts how the atoms share the space.", "Our own script averages the atoms' charges, and gives any maximum of the density on a bond between two like atoms of a non-metal or metalloid to those atoms.", "The values leave out spin–orbit coupling.", "The remaining notes are on the crystal's structure and ground state.", "Without spin–orbit coupling, a narrow gap in r²SCAN+rVV10 of a compound of Sb, Te, Hg or Tl can be too wide as well as too narrow.", "With spin–orbit coupling a gap in r²SCAN+rVV10 is usually too narrow, so it needn't be nearer the real one than the gap without."], "values": {"mean_charges_e": {"Tl": 0.49, "Be": 1.53, "Sn": 0.8, "Te": -0.83}, "mean_basin_volumes_Å3": {"Tl": 28.6, "Be": 3.4, "Sn": 23.5, "Te": 40.4}}, "structure": {"cell": {"a": 8.495, "c": 6.807}, "sites": [["Tl", "4c", 0, 0.5, 0], ["Be", "2a", 0, 0, 0], ["Sn", "2b", 0, 0, 0.5], ["Te", "8i", 0.1677, 0.1677, 0.222]], "relaxed_in": "r²SCAN+rVV10", "starting_structure": "a calculated one, made by putting other elements into a structure from the Materials Project or the Crystallography Open Database and relaxing it with the learned potential PET-OMat"}, "ground_state": {"method": "r²SCAN+rVV10", "program": "our DFT code", "energy_above_hull_meV_per_atom": 28, "magnetic_order": "none"}, "run_times": {"this_property": ["Our DFT code, r²SCAN+rVV10 single point with Bader charges (8 atoms, 192 k-points): 55 s on 4 vCPUs (Intel Xeon)."]}}